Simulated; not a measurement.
{"formula": "BiGaO3", "space_group": "Pcca", "property": "band gap", "method": {"name": "HSE06, without phonons or spin–orbit coupling, but for the values that name the coupling", "program": "dft", "known_error": "In our tests on 56 compounds of Tl, Pb or Bi, HSE06 without spin–orbit coupling missed the measured gap by 0.5 eV on average, and was usually too wide."}, "notes": ["HSE06's band edges were sought on its k-mesh, at points where the ground state's bands lie at or near their edges, and where its own levels pointed to a narrower gap. So a place that symmetry doesn't fix is usually taken from those bands, and is only rough.", "The change that spin–orbit coupling makes to the gap is from HSE06 made self-consistent with it.", "In our tests on 16 gaps under 4 eV, HSE06 with the coupling was 0.2 eV narrower than measured on average, and it can be 1 eV narrower in an ionic crystal.", "Coordinates of k are in the reciprocal axes of the conventional cell.", "The remaining notes are on the crystal's structure and ground state.", "The measured crystal that matches it was made under high pressure, and may be only metastable at normal pressure."], "caution": "The crystal's structure or ground state is in some doubt; see the notes after the results.", "values": {"band_gap_eV": 3.11, "gap_type": "indirect", "valence_top_at": "near k = (0.3, 0, 0)", "conduction_bottom_at": "zone-boundary point k = (0, 0.5, 0)", "least_direct_gap_eV": 3.17, "least_direct_gap_at": "zone-boundary point k = (0, 0.5, 0)", "band_gap_with_spin_orbit_eV": 2.91, "least_direct_gap_with_spin_orbit_eV": 2.97}, "structure": {"cell": {"a": 5.432, "b": 5.141, "c": 9.967}, "sites": [["Bi", "4d", 0.25, 0, 0.1106], ["Ga", "4e", 0.25, 0.5, 0.3574], ["O", "4c", 0, 0.3625, 0.25], ["O", "8f", 0.0972, 0.2311, 0.9479]], "relaxed_in": "r²SCAN", "starting_structure": "a measured one from the Crystallography Open Database"}, "ground_state": {"method": "r²SCAN", "program": "dft", "energy_above_hull_meV_per_atom": 16, "band_gap_eV": 2.4, "band_gap_with_spin_orbit_eV": 2.21, "magnetic_order": "none"}, "notes_on_the_results": {"notes": ["The remaining notes are on the crystal's structure and ground state.", "Only estimates put some other structures of this formula higher, so one may still be lower. They rest partly on a stored DFT result in the DFT code's r²SCAN+rVV10, shifted by a fit to the scale of the DFT code's r²SCAN, and partly on a structure that a learned potential relaxed, and DFT didn't."]}, "run_times": {"this_property": ["HSE06 single point with band energies, 2 runs (20 atoms, bands at 2 k-points): 55 s (18 k-points) and 2.1 min (54 k-points) on 16 vCPUs (Intel Xeon).", "HSE06+SOC single point with band energies (20 atoms, 18 k-points, bands at 2 k-points): 2.6 min on 32 vCPUs (AMD EPYC).", "Together these used 2.2 vCPU-hours."]}}